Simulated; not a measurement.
{"formula": "Li3Sb", "space_group": "P6_3/mmc", "property": "lattice thermal conductivity", "of": {"temperature_K": 600}, "method": {"name": "the phonons' Boltzmann equation with three-phonon, four-phonon and isotope scattering, and wave-like tunnelling between branches, on forces from r²SCAN", "program": "The DFT code, phono3py 4.13 and FourPhonon 1.3, with our own scripts for the force constants", "known_error": "In our tests near 300 K, some in PBEsol, crystals that were too anharmonic for this method or had imaginary modes came out at 0.3 to 4 times the measured value."}, "notes": ["Wavevectors q are in the reciprocal axes of the conventional cell.", "The values leave out spin–orbit coupling.", "The remaining notes are on the crystal's structure and ground state.", "With spin–orbit coupling a gap in r²SCAN is usually too narrow, so it needn't be nearer the real one than the gap without."], "caution": "Some of these results are doubtful; see the notes after them.", "values": {"conductivity_W_per_m_K": null}, "structure": {"cell": {"a": 4.679, "c": 8.329}, "sites": [["Li", "2b", 0, 0, 0.25], ["Li", "4f", "1/3", "2/3", 0.5877], ["Sb", "2c", "1/3", "2/3", 0.25]], "relaxed_in": "r²SCAN", "starting_structure": "a measured one from the Crystallography Open Database"}, "ground_state": {"method": "r²SCAN", "program": "dft", "energy_above_hull_meV_per_atom": 0, "magnetic_order": "none"}, "notes_on_the_results": {"notes": ["The conductivity isn't settled, since in displacements as large as thermal motion's at 600 K the cubic forces are 32.0% of the harmonic ones, and we trust force constants of the lattice at rest only up to 30%. The fitted force constants give no imaginary phonon.", "Its phonons' widths are on average 15.5% of their frequencies, counting none as over 100%, where we trust this perturbation theory only up to 8%. The solution itself came to 1.36 W/(m K), as a mean over directions. That and the figures below may be far off, and count as no values. In our tests, crystals that were too anharmonic mostly came out at 0.4 to 0.9 times their measured conductivities, but CuI at 4 times. The force constants were fitted to the forces in 78 randomly displaced supercells, with Born charges found by perturbation theory with r²SCAN.", "By direction, the solution came to 1.39 W/(m K) in the plane of a and b, and 1.29 along c.", "The heat capacity is 2.03 MJ/(m³ K). In displacements as large as classical thermal motion's, the cubic forces are 32% of the harmonic ones. The strongest bonds set that figure, which says little of a loosely held atom. Over all the modes, most of which carry little heat, the phonons' widths are on average 15.5% of their frequencies. Four-phonon collisions make 22% of the scattering of those that carry the heat.", "Half of the heat is carried by phonons below 55 cm⁻¹, and nine tenths below 96, in a spectrum that reaches 442 and whose widest gap runs from 327 to 357. Half is carried by free paths of over 7.6 nm, in modes that hold 1.2% of the heat capacity. Half is carried by phonons that are faster than 2.6 km/s, and half by those that live longer than 2.8 ps. These medians follow whichever modes still carry the heat, so more scattering can raise them.", "By frequency, in steps of 25 cm⁻¹ from zero, the shares of the heat are 11, 32, 30, 19, 3, 1, 0, 0 and 1%, with 5% above 225. By branch, counted from the lowest at each wavevector, the first 6 carry 25, 23, 22, 12, 8 and 2%, and the other 18 together 7%.", "These are the 8 modes with the largest shares of the heat on this mesh of 1,183 wavevectors, each with its number of equivalent wavevectors, its frequency, speed and lifetime, and their joint share: branch 3 at q = (1/13, 0, 0), ×6, 32 cm⁻¹, 4.9 km/s, 8.8 ps, 4.6%; branch 3 at q = (1/13, 0, 1/7), ×12, 36 cm⁻¹, 4.1 km/s, 7.3 ps, 4.5%; branch 2 at q = (1/13, 0, 1/7), ×12, 29 cm⁻¹, 3.4 km/s, 9.6 ps, 4.2%; branch 1 at q = (1/13, 0, 0), ×6, 15 cm⁻¹, 2.3 km/s, 27 ps, 3.1%; branch 1 at q = (1/13, 0, 1/7), ×12, 24 cm⁻¹, 2.8 km/s, 8.3 ps, 2.4%; branch 2 at q = (1/13, 0, 0), ×6, 20 cm⁻¹, 3.1 km/s, 12 ps, 2.4%; branch 3 at q = (0, 0, 1/7), ×2, 28 cm⁻¹, 4.8 km/s, 13 ps, 2.2%; branch 1 at q = (1/13, 1/13, 1/7), ×12, 36 cm⁻¹, 3.4 km/s, 5.7 ps, 2.0%. The modes nearest Γ also stand for the longer waves that the mesh misses, so their shares, and those of the lowest frequencies, depend on the mesh. The four-phonon rates are sampled at random, so the lifetime and share of a mode that is scattered mostly that way can be far off.", "It would be 26% higher without four-phonon scattering, the same with one isotope of each element, and 1% higher by relaxation times. Tunnelling between modes gives 18% of it, or 0.24 W/(m K), which is left out of the shares of the heat above. Our own correction for the longest sound waves, which phono3py's mesh samples poorly, gives 9% of the conductivity. In grains of 100 nm, whose walls scatter every phonon, it is 1.20 W/(m K), or 88% as much. That includes 0.24 W/(m K) of tunnelling, which was calculated again with the walls' scattering added to the modes' widths. Of the heat in those grains, tunnelling aside, half is carried below 60 cm⁻¹ and nine tenths below 101, and the lowest three branches carry 67%. With tunnelling, the conductivity within such a grain is 1.24 W/(m K) along a, 1.24 along b and 1.11 along c. Tunnelling isn't calculated again for the mean values without four-phonon scattering and with one isotope of each element, but is held at 0.24 W/(m K).", "By the fitted force constants, the lowest optical mode at Γ is 58 cm⁻¹, moving the atoms mostly perpendicular to c, with 94% of its kinetic energy on Sb; and the lowest mode of the waves that double the cell, at A, is 42 cm⁻¹, moving the atoms mostly perpendicular to c, with 89% of its kinetic energy on Sb and 11% on Li. A mode can be low because its atoms are heavy, so these shares needn't show which atom is held most loosely.", "At 600 K its phonons are strongly damped. Heat then also shifts their frequencies, which is left out, and can change the value by a third or more.", "A separate calculation of its harmonic spectrum, by frozen waves, found no imaginary mode at its own wavevectors.", "The remaining notes are on the crystal's structure and ground state.", "Without spin–orbit coupling, a narrow gap in r²SCAN of a compound of Sb, Te, Hg or Tl can be too wide as well as too narrow."]}, "run_times": {"this_property": ["Drawing of randomly displaced supercells: 1 s on 4 vCPUs (AMD EPYC).", "r²SCAN single point, 70 runs: from 8 s (24 atoms, 2×2×2 k-mesh) to 27 s (40 atoms, 2×2×2 k-mesh) on 4 vCPUs (AMD EPYC), summing to 18 min.", "r²SCAN single point, 12 runs: from 6 s (24 atoms, 30 k-points) to 11 s (40 atoms, 18 k-points) on 16 vCPUs, summing to 96 s.", "r²SCAN DFPT permittivity and Born charges with their ground state (8 atoms, 144 k-points, further k-points of its own for the field's response): 12 s on 16 vCPUs (AMD EPYC).", "phono3py and FourPhonon, phonon Boltzmann transport with three-phonon scattering and randomly sampled four-phonon processes, after a fit of force constants to given forces (8 atoms, 1,183 three-phonon q-points): 93 s on 16 vCPUs (Intel Xeon).", "Together these used 2.1 vCPU-hours."]}}